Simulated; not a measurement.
{"formula": "Sr3Rh2", "space_group": "Cmmm", "property": "plasma frequency and Fermi velocity", "method": {"name": "r²SCAN", "program": "The DFT code and BoltzTraP2 26.3.1", "known_error": "In our tests on 28 metals, its plasma frequencies missed the measured ones by 13% in the median and were mostly too high, most of all in the magnets Fe and FeSn, at 1.7 and 2.6 times the measured."}, "notes": ["BoltzTraP2 interpolated the bands from 240 irreducible k-points. The sums over the Fermi surface are at 300 K, without spin–orbit coupling. The plasma frequency is Drude's, unscreened. All electrons are taken to have one mean free path λ, which isn't calculated. Correlations that make electrons heavier are left out.", "These are the figures of the magnetic order that is given, and can change much with that order."], "caution": "The crystal's structure or ground state is in some doubt; see the notes after the results.", "structure": {"cell": {"a": 4.528, "b": 15.235, "c": 4.704}, "sites": [["Sr", "2a", 0, 0, 0], ["Sr", "4j", 0, 0.3442, 0.5], ["Rh", "4i", 0, 0.2191, 0]], "relaxed_in": "r²SCAN", "starting_structure": "a calculated one from the Alexandria database"}, "values": {"plasma_frequency_eV": 2.61, "rms_fermi_velocity_1e5_m_per_s": 3.69, "resistivity_times_mean_free_path_1e-16_ohm_m2": 28.7, "lowest_plasma_frequency_eV": 2.36, "highest_plasma_frequency_eV": 3.02, "resistivity_times_mean_free_path_along_best_axis_1e-16_ohm_m2": 20.6, "resistivity_times_mean_free_path_along_worst_axis_1e-16_ohm_m2": 38.8, "spin_polarisation_of_current_percent": -1}, "ground_state": {"method": "r²SCAN", "program": "dft", "energy_above_hull_meV_per_atom": 32, "magnetic_order": "ferromagnetic"}, "notes_on_the_results": {"notes": ["The plasma frequency is 3.02 eV along a, 2.40 along c and 2.36 along b, with a root mean square of 2.61.", "The resistivity times λ is 20.6 × 10⁻¹⁶ Ω m² along a, 32.9 along c and 38.8 along b, with a harmonic mean of 28.7.", "The mean plasma frequency is 1.84 eV for the majority spin and 1.85 eV for the minority spin, which add in squares. In these sums the two spins have 0.31 and 0.31 states per eV and atom, with root-mean-square velocities of 3.66 and 3.71 × 10⁵ m/s. With one relaxation time, the current's spin polarisation is 1%, in favour of the minority spin.", "The remaining notes are on the crystal's structure and ground state.", "DFT often gives a metal weak moments that the real one lacks, so this one's may not be real."]}, "run_times": {"this_property": ["r²SCAN single point with band energies, 3 runs (5 atoms, 576 k-points, spin-polarised): from 19 s (bands at 96 k-points) to 25 s (bands at 320 k-points) on 16 vCPUs (AMD EPYC), summing to 66 s.", "BoltzTraP2, band interpolation and Boltzmann transport, 2 runs (5 atoms, 8 bands): 5 s (96 irreducible k-points) and 6 s (240 irreducible k-points) on 4 vCPUs (Intel Xeon).", "Together these used 18 vCPU-minutes."]}}